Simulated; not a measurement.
{"material": "amorphous Sb₄₀As₂₁Si₉Se₃₀", "nominal_atomic_percent": {"As": 21.0, "Sb": 40.0, "Se": 30.0, "Si": 9.0}, "how_its_cells_were_made": "A learned potential (a NEP) cooled 6 melts of about 100 atoms (starting temperature 1200 K) at 0.7 K/ps, under 0.3 GPa, and another, PET-MAD, annealed them. VASP, in r²SCAN+rVV10 without spin, then relaxed each glass's atoms and volume at 0 K. The melts were cooled under a load, which was chosen to bring six trial glasses near their measured densities. So fast a quench leaves more disorder than a real glass has, and the composition may really crystallise or unmix.", "cell": "Number 5 of 6. One cell's values scatter about the glass's.", "atoms_in_the_cell": {"As": 21, "Sb": 39, "Se": 29, "Si": 9}, "structure": {"method": "A learned potential's quench, last relaxed in r²SCAN+rVV10 by our DFT code.", "cubic_cell_side_angstrom": 14.304, "positions_angstrom": {"As": [[13.22, 10.69, 7.62], [6.88, 6.87, 4.65], [9.43, 7.49, 12.0], [2.51, 10.69, 7.5], [0.97, 0.16, 10.43], [8.68, 1.16, 0.05], [4.03, 7.22, 2.42], [2.29, 5.57, 9.49], [10.56, 9.69, 10.57], [5.23, 3.57, 1.31], [11.63, 7.71, 5.15], [6.76, 13.65, 7.49], [5.46, 4.82, 4.98], [4.64, 11.05, 8.77], [0.16, 14.08, 12.72], [1.28, 12.06, 10.03], [11.06, 9.07, 3.1], [4.53, 13.5, 8.54], [3.49, 0.35, 0.17], [12.39, 1.03, 12.28], [10.03, 8.4, 6.9]], "Sb": [[3.5, 11.25, 11.29], [3.18, 9.53, 5.14], [12.03, 5.13, 7.51], [0.22, 5.31, 6.13], [12.45, 0.77, 9.65], [7.22, 13.87, 1.7], [4.84, 1.1, 2.34], [13.41, 3.59, 9.55], [1.17, 3.03, 7.63], [5.98, 10.15, 5.37], [6.88, 2.04, 7.13], [0.77, 5.15, 1.31], [6.71, 7.38, 1.99], [0.63, 5.15, 11.5], [2.05, 2.87, 12.81], [9.33, 10.88, 6.18], [7.96, 10.0, 10.01], [2.79, 6.84, 0.1], [3.09, 1.82, 10.29], [11.86, 12.22, 5.91], [5.93, 12.99, 5.02], [5.39, 7.81, 8.42], [7.02, 10.16, 2.67], [1.51, 13.17, 1.27], [4.54, 10.58, 1.17], [12.97, 10.94, 3.54], [13.93, 9.1, 5.59], [8.96, 12.38, 8.69], [5.44, 12.88, 13.98], [13.59, 1.05, 6.59], [3.86, 7.25, 10.85], [14.07, 11.46, 12.17], [11.11, 2.67, 6.33], [7.54, 10.61, 12.9], [11.7, 12.15, 10.4], [11.66, 6.13, 12.95], [4.32, 4.69, 13.18], [3.32, 14.16, 5.07], [0.89, 7.38, 8.1]], "Se": [[10.62, 0.03, 3.37], [9.25, 8.92, 13.89], [1.73, 12.81, 6.72], [12.98, 8.38, 13.93], [12.38, 1.85, 0.96], [10.41, 3.5, 12.64], [7.79, 1.76, 4.65], [4.39, 2.09, 6.64], [9.93, 1.57, 9.26], [2.18, 3.9, 3.14], [11.03, 5.79, 1.15], [11.71, 3.66, 3.98], [5.67, 5.21, 8.78], [8.71, 14.07, 12.36], [7.11, 2.87, 10.96], [3.57, 7.29, 6.6], [8.89, 5.48, 4.72], [4.9, 14.24, 10.82], [7.22, 6.36, 12.28], [14.3, 0.96, 4.05], [14.24, 7.06, 2.86], [3.01, 12.13, 3.19], [12.93, 7.58, 9.67], [9.34, 5.24, 9.48], [1.8, 11.07, 14.13], [11.28, 12.53, 0.22], [2.04, 9.07, 11.05], [5.43, 9.14, 13.32], [7.56, 3.95, 1.69]], "Si": [[4.2, 4.96, 2.98], [11.66, 9.1, 8.52], [9.39, 3.26, 10.69], [7.25, 5.08, 10.41], [7.41, 3.89, 4.01], [12.34, 7.62, 1.65], [12.3, 1.64, 3.21], [10.9, 13.46, 12.45], [10.7, 0.27, 1.1]]}}, "density": {"method": "The volume that VASP's r²SCAN+rVV10 gave after the learned potential's quench.", "known_error": "It was about 4% under the measured density in 32 chalcogenide glasses and films.", "g_per_cm3": 5.03}, "thermal_conductivity": {"method": "Calculated by the harmonic theory of Allen and Feldman, in r²SCAN+rVV10 without spin, by our plane-wave PAW DFT code. That relaxed the cell's atoms again at its volume, to 0.003 eV/Å, and found its force constants by perturbation theory, at 300 eV and Γ. They were interpolated to 4×4×4 wavevectors. The long-ranged forces of the Born charges are left out in this cell, and the levels there are smeared by 0.05 eV. A mode's diffusivity sums its couplings to the others by the heat flux, and we gave that sum's delta function a Gaussian's standard deviation of 0.42 meV, which is four spacings of the lower half of the modes. The modes have Bose–Einstein statistics, and the structure is frozen at every temperature. Anharmonicity, the long free paths of sound waves, any electrons' heat and a film's interfaces are left out.", "known_error": "It usually reads low, and it failed its check on changes. For about 35 chalcogenide glasses and films at room temperature, it gave a median of about 0.75 of the measured value, and 0.6 to 1.15 for eight in ten. Most bulk selenides read about 0.7, as did Ge₂Sb₂Te₅, the best-measured film, while one laboratory's films and two Te-rich glasses mostly read high. It followed the changes among bulk Ge–Ga–Se glasses, but among like tellurides it did worse than assuming none. Other temperatures are unchecked, and many such glasses soften or crystallise below 600 K.", "at_300_k_w_per_m_k": 0.135, "along_x_y_and_z_at_300_k_w_per_m_k": [0.131, 0.13, 0.144], "by_temperature_w_per_m_k": {"100 K": 0.125, "150 K": 0.131, "200 K": 0.133, "250 K": 0.134, "300 K": 0.135, "400 K": 0.135, "500 K": 0.136, "600 K": 0.136}, "notes_on_the_results": {"cautions": ["Its response to a field was very uneven, or off by over 10% by the program's estimate, so it was run again without the field."]}}, "run_times": ["r²SCAN+rVV10 relaxation, perturbation theory with a field and Allen–Feldman sums in our DFT code (98 atoms): 948 s on 16 vCPUs (AMD EPYC).", "r²SCAN+rVV10 relaxation, perturbation theory and Allen–Feldman sums in our DFT code (98 atoms): 783 s on 16 vCPUs (AMD EPYC)."]}